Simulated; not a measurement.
{"material": "amorphous In₇₄Sn₂₀Si₆ oxide", "family": "amorphous oxide semiconductors", "design": {"base": "In", "second": "Si", "second_percent": 6, "third": "Sn", "third_percent": 20, "fourth": null, "fourth_percent": 0}, "nominal_atomic_percent": {"In": 28.14, "O": 61.98, "Si": 2.28, "Sn": 7.6}, "method": "The learned potential PET-MAD-S 1.6 cooled 6 melts of about 100 atoms (starting temperature 3400 to 3800 K) at 75 to 250 K/ps, with its pressure corrected to DFT's, to 45% of their starting temperature, and then to 300 K in a few ps. r²SCAN+rVV10 then relaxed each glass's atoms and volume at 0 K. Springs kept the hot anions from pairing. So fast a quench leaves more disorder than a real glass has, and the composition may really crystallise or unmix. VASP then calculated the cells in r²SCAN+rVV10 at one k-point, without spin. A cell counts as relaxed if no force is over 0.15 eV/Å. A learned potential proposes how the ions follow a strain or a field, and directions in which it slides are pinned. That can leave one cell's modulus a fifth too high. The moduli are Voigt's averages, an upper bound. Neighbours are counted within 1.32 times the cation's usual distance to its three nearest anions, and their means are over the cations. The mean bond length averages each kind of bond's median. The formation energy is from the elements' crystals and molecules, whose runs had their own cutoff and k-meshes, with no correction. The electrons' responses are plain r²SCAN's. ε∞ is from our DFT code, by perturbation theory on a 3×3×3 mesh, with the cells as VASP had relaxed them. The ions' part of κ is VASP's, with Born charges from a finite field at one k-point. The spectrum is VASP's, of independent electrons on a 3×3×3 mesh, with the empty bands raised by HSE06's shift. Tauc's line is fitted where α is 30,000 to 200,000 per cm, and no gap is given where it ends well below the cells' lowest transitions. The index is at 633 nm, from our DFT code's ε∞, with that spectrum's dispersion.", "check_against_measurements": {"summary": "Against measurements on dense films and bulk glasses of oxides and oxynitrides, this method's mean error, and its root-mean-square error in a change, were: density 1% low and 5% (45 cases); Young's modulus 18% low and 21% (29 cases); index 1% high and 3% (34 cases); dielectric constant κ 3% low and 37% (76 cases); Tauc gap 13% low and 23% (31 cases, and 1 with no value). Over amorphous materials of all sorts, they were 1% high and 2% for 50 bond lengths, and 1% high and 13% for 53 coordination numbers. No formation energy or thermal conductivity was compared. Those cases had ε∞ from VASP's finite field at one k-point, so the index and κ with our DFT code's ε∞ haven't been compared with measurements.", "properties": {"density": {"bar": "met", "least_change_taken_as_resolved": "12%"}, "Young's modulus": {"bar": "missed, with an error in a change of 21% (23% among films), against a bar of 11% and 64% for predicting no change", "least_change_taken_as_resolved": "26%"}, "refractive index": {"bar": "missed, with an error in a change of 4.1% among films, against a bar of 3.5% and 19% for predicting no change", "least_change_taken_as_resolved": "7%"}, "dielectric constant κ": {"bar": "missed, with an error in a change of 37% (45% among films), against a bar of 15% and 90% for predicting no change", "least_change_taken_as_resolved": "57%"}, "mean bond length": {"bar": "missed, with an error in a change of 2.7% among films, against a bar of 2% and 22% for predicting no change", "least_change_taken_as_resolved": "4%"}, "mean coordination number": {"bar": "missed, with an error in a change of 13% (15% among films), against a bar of 10% and 69% for predicting no change", "least_change_taken_as_resolved": "17%"}}}, "density_g_per_cm3": {"mean": 6.59, "standard_error": 0.052, "cells": 6}, "youngs_modulus_gpa": {"mean": 106.434, "standard_error": 8.119, "cells": 5}, "refractive_index": {"mean": 2.155, "standard_error": 0.009, "cells": 4}, "static_dielectric_constant": {"mean": 17.028, "standard_error": 1.895, "cells": 4}, "mean_coordination": {"mean": 5.599, "standard_error": 0.044, "cells": 6}, "mean_bond_length_angstrom": {"mean": 2.119, "standard_error": 0.003, "cells": 6}, "formation_energy_ev_per_atom": {"mean": -1.854, "standard_error": 0.015, "cells": 6}, "reuss_lower_bound_on_youngs_modulus_gpa": 94.583, "neighbours": {"In": {"O": {"number": 5.667, "median_distance_angstrom": 2.162}}, "O": {"In": {"number": 2.573, "median_distance_angstrom": 2.162}, "Si": {"number": 0.154, "median_distance_angstrom": 1.637}, "Sn": {"number": 0.708, "median_distance_angstrom": 2.067}}, "Si": {"O": {"number": 4.071, "median_distance_angstrom": 1.637}}, "Sn": {"O": {"number": 5.822, "median_distance_angstrom": 2.067}}}, "notes_on_the_results": {"remarks": ["3 of the 6 melts showed Bragg peaks at first, and ended amorphous only when cooled again, faster.", "Cell 3 gave no elastic constants. They came out unstable, which this method's noise can cause.", "HSE06's highest filled and lowest empty levels at Γ, which may be a defect's, lie 1.94, 2.38, 1.99, 2.17 eV apart in the cells. It puts the six levels on each side of the gap 1.09 eV further apart, on average, than r²SCAN does.", "No Tauc gap is given, since the fitted line ends below the cells' lowest transitions.", "The cells' own indices are 2.137, 2.153, 2.179, 2.150, and those cells' mean density is 6.597 g/cm³."]}, "run_times": ["r²SCAN response to a field in our DFT code, 4 runs (100 atoms): 27 to 36 s each on one H100."]}